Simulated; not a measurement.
{"formula": "Ba2PdF6", "space_group": "Cmce", "property": "surface energy and band edges", "of": {"face": "(1 0 0)", "termination": "half a plane of Pd, with 2 F at 1.41 Å beneath it as cut"}, "method": {"name": "r²SCAN on a slab, with HSE06 for the band edges that are marked so", "program": "dft", "known_error": "In our tests on ten faces, ionisation energies were on average 0.4 eV off in HSE06 and 0.8 in r²SCAN, and up to 1.1 and 1.7 too low (MgO), and seven faces' affinities 0.3 and 0.4 eV off on average, and up to 0.9 and 1.2; the surface energy is untested."}, "notes": ["The cut leaves half of one plane on each side, and a face that ends in a whole plane can have very different values.", "The cut breaks 10.4 Pd–F (1.98 Å) bonds per nm², for the two new faces together.", "The slab is bare and stoichiometric. A learned potential (PET-OMat) chose its cut and starting positions, from which r²SCAN relaxed it, with its middle held. A reconstruction may have been missed.", "The remaining notes are on the crystal's structure and ground state.", "In our tests on compounds of Rh, Ir, Pd, Pt or Au with oxygen or a halogen, the gap in r²SCAN was typically 30 to 50% narrower than HSE06's, which may itself be too wide."], "caution": "Some of these results are doubtful; see the notes after them.", "structure": {"cell": {"a": 17.09, "b": 6.199, "c": 6.193}, "sites": [["Ba", "8d", 0.3396, 0, 0], ["Pd", "4a", 0, 0, 0], ["F", "8e", 0.25, 0.244, 0.25], ["F", "16g", 0.0825, 0.1581, 0.8416]], "relaxed_in": "r²SCAN", "starting_structure": "a measured one from the Crystallography Open Database", "slab": {"atoms": 54, "thickness_A": 25.6, "surface_cell": {"a": 6.19, "b": 6.2, "gamma": 90.0}}}, "values": {"surface_energy_J_per_m2": 0.27, "ionisation_energy_eV": 7.2, "electron_affinity_eV": 5.0, "ionisation_energy_hse06_eV": 8.38, "electron_affinity_hse06_eV": 4.27, "gap_at_face_eV": 2.21, "tensile_surface_stress_averaged_over_directions_N_per_m": -0.8, "outer_atoms_move_out_from_slab_middle_A": {"Pd": -1.16}}, "ground_state": {"method": "r²SCAN", "program": "dft", "energy_above_hull_meV_per_atom": 0, "magnetic_order": "none"}, "notes_on_the_results": {"notes": ["Relaxing forms new Pd–F bonds of 1.97 Å in place of severed ones.", "It moves Pd atoms by up to 1.2 Å, so the values are of a face that has rearranged, and may no longer end as it was cut."]}, "run_times": {"this_property": ["The learned potential PET-OMat, first guess at the structure, which DFT may not use (18 atoms): 9 s on 4 vCPUs (Intel Xeon).", "The learned potential PET-OMat, screening and relaxations of candidate slabs, 3 runs (at most 128 atoms): from 65 s (1 face) to 6.0 min (13 faces) on 16 vCPUs (Intel Xeon), summing to 8.4 min.", "r²SCAN relaxation in a fixed cell, 4 runs (cell with vacuum): from 19 s (36 atoms, 9 k-points, 5 steps) to 68 s (72 atoms, 3 k-points, 12 steps) on 16 vCPUs (AMD EPYC), summing to 2.9 min.", "r²SCAN single point, 5 runs: from 17 s (18 atoms, 72 k-points) to 52 s (72 atoms, 8 k-points, cell with vacuum) on 16 vCPUs (AMD EPYC), summing to 2.6 min.", "r²SCAN single point, 3 runs: from 16 s (18 atoms, 48 k-points) to 27 s (36 atoms, 4 k-points, cell with vacuum) on 4 vCPUs (AMD EPYC), summing to 61 s.", "r²SCAN single point with band energies (54 atoms, 16 k-points, bands at 16 k-points, cell with vacuum): 55 s on 16 vCPUs (AMD EPYC).", "r²SCAN single point with band energies, 2 runs (18 atoms, bands at 1 k-point): 12 s (24 k-points) and 13 s (36 k-points) on 4 vCPUs (AMD EPYC).", "HSE06 single point with band energies (18 atoms, 36 k-points, bands at 1 k-point): 22 s on 16 vCPUs (AMD EPYC).", "HSE06 single point (36 atoms, 4 k-points, cell with vacuum): 4.4 min on 16 vCPUs (AMD EPYC).", "Together these used 5.3 vCPU-hours.", "These runs were for 3 cuts of its faces together."]}}